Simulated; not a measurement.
{"formula": "Cu2ZnSiSe2S2", "space_group": "Fmm2", "property": "surface energy and band edges", "of": {"face": "(0 0 1)", "terminations": ["half a plane of Cu, with 2 S at 1.21 Å beneath it as cut", "half a plane of Cu, with 2 Se at 1.51 Å beneath it as cut"]}, "method": {"name": "r²SCAN on a slab", "program": "dft"}, "notes": ["The cut leaves half of one plane on each side, and a face that ends in a whole plane can have very different values.", "The cut breaks 6.9 Cu–S (2.27 Å) and 6.9 Cu–Se (2.41 Å) bonds per nm², for the two new faces together.", "The slab's two sides differ, so its energy and stress are their means, and any pair of numbers is in the order of the terminations.", "The slab is bare and stoichiometric. A learned potential (PET-OMat) chose its cut.", "The remaining notes are on the crystal's structure and ground state.", "r²SCAN puts Cu's and Ag's filled d levels too high, so such a compound's gap is typically 0.6 to 1.1 eV too narrow, and can close."], "caution": "Some of these results are doubtful; see the notes after them.", "values": {"mean_surface_energy_J_per_m2": null, "ionisation_energy_eV": null, "electron_affinity_eV": null}, "structure": {"cell": {"a": 7.535, "b": 7.652, "c": 10.792}, "sites": [["Cu", "8b", 0.25, 0.25, 0], ["Zn", "4a", 0, 0, 0.2303], ["Si", "4a", 0, 0, 0.7315], ["Se", "8c", 0, 0.2376, 0.8604], ["S", "8d", 0.232, 0, 0.6124]], "relaxed_in": "r²SCAN", "starting_structure": "a calculated one from the Open Quantum Materials Database", "slab": {"atoms": 32, "thickness_A": 21.6, "surface_cell": {"a": 5.37, "b": 5.37, "gamma": 90.9}}}, "ground_state": {"method": "r²SCAN", "program": "dft", "energy_above_hull_meV_per_atom": 14, "magnetic_order": "none"}, "notes_on_the_results": {"notes": ["As cut, the slab has an electric field inside, from a polar cut or from charge that passes between its sides, and it wasn't relaxed. Another termination of this face needn't have one. Such a field tilts a slab's levels, and makes its energy depend on its thickness. So its figures are unreliable, and none is given as a value."], "on_the_method": {"known_error": "None applies, since it gives no value."}}, "run_times": {"this_property": ["The learned potential PET-OMat, first guess at the structure, which DFT may not use (8 atoms): 9 s on 4 vCPUs (AMD EPYC).", "The learned potential PET-OMat, screening and relaxations of candidate slabs, 4 runs (at most 128 atoms): from 57 s (1 face) to 4.2 min (13 faces) on 16 vCPUs, summing to 7.5 min.", "r²SCAN single point, 7 runs: from 19 s (32 atoms, 16 k-points, cell with vacuum) to 7.2 min (80 atoms, 54 k-points, cell with vacuum) on 16 vCPUs (AMD EPYC), summing to 13 min.", "r²SCAN single point, 4 runs: from 19 s (8 atoms, 80 k-points) to 68 s (24 atoms, 16 k-points, cell with vacuum) on 4 vCPUs (AMD EPYC), summing to 2.5 min.", "r²SCAN relaxation in a fixed cell, 4 runs (6 k-points, cell with vacuum): from 24 s (32 atoms, 6 steps) to 96 s (80 atoms, 6 steps) on 16 vCPUs (AMD EPYC), summing to 3.3 min.", "r²SCAN single point, 12 runs: from 17 s (32 atoms, 8 k-points, cell with vacuum) to 6.5 min (96 atoms, 36 k-points, cell with vacuum) on 16 vCPUs (AMD EPYC), summing to 16 min.", "r²SCAN single point, 5 runs: from 7 s (8 atoms, 72 k-points) to 29 s (8 atoms, 216 k-points) on 4 vCPUs (AMD EPYC), summing to 80 s.", "r²SCAN single point with band energies, 3 runs (cell with vacuum): from 60 s (40 atoms, 16 k-points, bands at 20 k-points) to 2.8 min (80 atoms, 8 k-points, bands at 17 k-points) on 16 vCPUs (AMD EPYC), summing to 5.2 min.", "HSE06 single point with band energies (8 atoms, 5×5×5 k-mesh, bands at 3 k-points): 40 s on 16 vCPUs (AMD EPYC).", "r²SCAN single point with band energies, 2 runs (8 atoms, bands at 1 k-point): 12 s (4×4×4 k-mesh) and 18 s (5×5×5 k-mesh) on 4 vCPUs (AMD EPYC).", "HSE06 single point, 3 runs (cell with vacuum): from 22 s (24 atoms, 4 k-points) to 98 s (48 atoms, 4 k-points) on 16 vCPUs (AMD EPYC), summing to 3.3 min.", "r²SCAN relaxation in a fixed cell, 2 runs (9 k-points, cell with vacuum): 24 s (24 atoms, 5 steps) and 42 s (40 atoms, 6 steps) on 16 vCPUs (AMD EPYC).", "Together these used 14 vCPU-hours.", "These runs were for 6 cuts of its faces together."]}}